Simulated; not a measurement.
{"material": "amorphous C₄₈H₂₇B₂₅ at 2.213 g/cm³", "nominal_atomic_percent": {"B": 25.0, "C": 48.0, "H": 27.0}, "how_its_cells_were_made": "Learned potentials (NEPs) cooled 6 melts of about 123 atoms (starting temperature 3500 to 4000 K) at 33 to 560 K/ps, at the stated density. Of several coolings of each, the amorphous one of lowest energy was annealed by the learned potential PET-MAD. The amorphous ones were 6 from NEP89. VASP, in r²SCAN+rVV10 without spin, then relaxed each glass's atoms at 0 K. Springs hindered gas molecules from forming while it was hot. The density is an input. So fast a quench leaves far more dangling bonds than a real film has, and the composition may really crystallise or unmix.", "cell": "Number 3 of 6. One cell's values scatter about the glass's.", "atoms_in_the_cell": {"B": 30, "C": 59, "H": 34}, "structure": {"method": "A learned potential's quench, last relaxed in r²SCAN+rVV10 by our DFT code.", "cubic_cell_side_angstrom": 9.286, "positions_angstrom": {"B": [[0.68, 1.16, 0.17], [6.68, 5.0, 8.97], [0.72, 7.2, 0.52], [4.83, 8.35, 4.16], [7.64, 1.58, 1.64], [6.76, 5.55, 6.15], [2.95, 0.42, 8.36], [9.26, 3.58, 5.71], [0.83, 6.61, 4.03], [3.06, 1.66, 4.91], [3.55, 1.85, 1.08], [8.7, 0.7, 4.93], [6.83, 3.07, 2.13], [7.99, 8.79, 0.96], [5.68, 0.81, 9.15], [9.17, 8.27, 2.87], [5.03, 6.34, 7.0], [8.38, 2.16, 6.46], [2.0, 2.77, 1.12], [8.91, 3.49, 8.79], [6.2, 8.11, 8.49], [4.06, 6.82, 0.12], [6.67, 4.96, 3.62], [1.74, 1.12, 5.97], [9.05, 3.25, 4.11], [5.85, 8.23, 6.13], [4.24, 4.9, 6.81], [7.66, 6.61, 1.67], [7.77, 3.23, 5.2], [7.27, 8.42, 3.54]], "C": [[7.04, 1.79, 3.16], [6.71, 8.89, 7.2], [2.26, 1.96, 2.53], [5.42, 1.69, 6.42], [4.4, 2.94, 1.73], [6.24, 1.04, 7.59], [4.89, 6.75, 4.41], [7.57, 4.43, 2.42], [5.23, 9.18, 2.81], [2.4, 8.4, 4.84], [4.08, 0.75, 0.12], [1.53, 0.83, 3.05], [4.3, 3.86, 7.97], [8.83, 7.53, 1.5], [2.06, 0.38, 4.38], [3.75, 4.49, 9.23], [6.7, 2.25, 0.6], [2.89, 5.81, 9.19], [8.1, 1.96, 4.19], [2.24, 7.1, 4.29], [3.2, 8.43, 6.09], [1.6, 5.43, 2.01], [6.52, 0.47, 3.16], [3.45, 6.13, 4.49], [4.94, 7.23, 8.24], [1.63, 9.22, 9.06], [4.56, 8.93, 5.54], [9.01, 7.25, 5.05], [8.46, 8.5, 4.44], [4.42, 7.24, 1.54], [1.79, 6.11, 0.87], [6.72, 4.37, 5.08], [4.15, 1.05, 5.93], [4.85, 5.89, 2.09], [7.57, 5.2, 1.03], [5.62, 3.22, 0.98], [0.48, 0.29, 2.44], [7.47, 5.49, 7.63], [4.32, 3.08, 3.2], [6.62, 7.23, 2.67], [3.22, 5.12, 5.65], [5.29, 4.24, 9.14], [5.64, 8.1, 1.78], [2.96, 0.49, 6.82], [7.4, 1.98, 7.63], [0.82, 8.01, 8.48], [8.91, 0.79, 1.27], [5.7, 6.14, 3.29], [0.94, 2.68, 9.19], [9.07, 4.2, 2.87], [5.81, 6.77, 5.7], [0.64, 5.43, 3.04], [8.91, 4.83, 7.89], [0.54, 4.61, 6.7], [0.2, 1.09, 6.25], [3.28, 3.5, 0.93], [3.1, 2.41, 3.55], [7.57, 2.69, 8.77], [6.46, 8.7, 0.57]], "H": [[0.86, 3.1, 4.78], [5.36, 2.75, 6.59], [3.33, 5.51, 3.62], [7.78, 8.81, 7.03], [8.19, 6.52, 5.16], [4.01, 5.23, 2.21], [5.67, 4.04, 5.23], [2.68, 4.25, 5.25], [1.35, 7.54, 7.65], [2.49, 5.6, 6.32], [0.21, 3.66, 2.02], [2.24, 2.34, 5.73], [2.18, 4.49, 2.07], [6.08, 1.58, 5.55], [1.49, 4.25, 7.1], [0.14, 7.43, 6.04], [3.94, 9.18, 0.78], [9.12, 8.3, 8.12], [4.37, 8.13, 7.91], [1.96, 8.92, 0.78], [3.55, 7.6, 2.12], [5.49, 5.43, 1.37], [4.01, 2.82, 7.88], [4.43, 0.56, 2.53], [8.61, 5.06, 0.71], [0.74, 5.54, 6.18], [7.66, 6.56, 7.85], [0.13, 0.33, 7.03], [1.64, 2.86, 8.37], [2.48, 5.91, 8.18], [3.13, 7.5, 6.64], [5.13, 2.51, 3.66], [4.42, 4.08, 3.63], [0.16, 5.58, 8.47]]}}, "density": {"method": "It's an input.", "g_per_cm3": 2.21}, "pressure": {"method": "The static pressure at that density, in r²SCAN+rVV10 by our DFT code.", "known_error": "It was within 1.5 GPa of VASP's in 19 films. It depends on the quench, and isn't a prediction of a deposited film's stress.", "gpa": 8.9}, "thermal_conductivity": {"method": "Calculated by the harmonic theory of Allen and Feldman, in r²SCAN+rVV10 without spin, by our plane-wave PAW DFT code. That relaxed the cell's atoms again at its volume, to 0.003 eV/Å, and found its force constants by perturbation theory, at 500 eV and the k-point (¼, ¼, ¼). They were interpolated to 4×4×4 wavevectors, with the long-ranged forces of the Born charges. A mode's diffusivity sums its couplings to the others by the heat flux, and we gave that sum's delta function a Gaussian's standard deviation of 2.5 meV, which is four spacings of the lower half of the modes. The modes have Bose–Einstein statistics, and the structure is frozen at every temperature. Anharmonicity, the long free paths of sound waves, any electrons' heat and a film's interfaces are left out.", "known_error": "It failed its check, and can read far too low. For 17 films of silicon nitride, silicon and carbon at room temperature, it gave a median 0.7 of the measured value, and 0.4 to 1.0 for eight in ten. It told them apart no better than one constant does. Hydrogenated silicon came out at a third of the measured value, and a bulk diamond-like carbon at under a tenth. Three carbon films read 0.8 to 1.5 at room temperature, and 0.4 to 0.9 at 100 K.", "cautions": ["Some of these results are doubtful; see the notes after them."], "at_300_k_w_per_m_k": 1.36, "along_x_y_and_z_at_300_k_w_per_m_k": [1.34, 1.25, 1.47], "by_temperature_w_per_m_k": {"100 K": 0.397, "150 K": 0.684, "200 K": 0.947, "250 K": 1.17, "300 K": 1.36, "400 K": 1.63, "500 K": 1.8, "600 K": 1.92}, "notes_on_the_results": {"cautions": ["In this cell, halving or doubling the Gaussian changes the value at 100 K by 24%."]}}, "dielectric_response": {"method": "Perturbation theory in r²SCAN+rVV10 by our DFT code, on a shifted 2×2×2 mesh, with the ions' part from the harmonic modes at Γ. One soft mode can dominate that part in a cell.", "known_error": "These weren't checked against measurements, and defect levels in a quenched cell's gap can inflate them. In 16 cells the electronic constant was a median 7% above that of a method in VASP, and the static one 11%.", "electronic_dielectric_constant": 8.06, "static_dielectric_constant": 10.8, "mean_born_charges_e": {"B": 1.13, "C": -0.58, "H": 0.02}}, "run_times": ["r²SCAN+rVV10 relaxation, perturbation theory with a field and Allen–Feldman sums in our DFT code (123 atoms): 430 s on 16 vCPUs (AMD EPYC)."]}